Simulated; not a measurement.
{"formula": "LaTiO3", "space_group": "Pnma", "property": "band gap", "method": {"name": "HSE06, without phonons or spin–orbit coupling", "program": "dft", "known_error": "In our tests on seven magnetic oxides of Ti or V, HSE06's gap was 0.9 to 2.2 eV wider than the measured one."}, "notes": ["HSE06 can hold up moments and open a false gap in a compound that is really a metal, as many with one d electron or a mixed valence are.", "Coordinates of k are in the reciprocal axes of the conventional cell.", "The remaining notes are on the crystal's structure and ground state.", "r²SCAN+U can choose the wrong magnetic order, or give one to a crystal that really has none.", "A U can give moments to a compound with one d electron that really has none, as it does the metal SrVO₃, and VO₂, whose ions really pair."], "caution": "The crystal's structure or ground state is in some doubt; see the notes after the results.", "structure": {"cell": {"a": 5.639, "b": 7.962, "c": 5.62}, "sites": [["La", "4c", 0.052, 0.25, 0.492], ["Ti", "4a", 0, 0, 0], ["O", "4c", 0.4903, 0.25, 0.5851], ["O", "8d", 0.2001, 0.5425, 0.7094]], "relaxed_in": "r²SCAN+U (U = 1.4 eV on Ti)", "starting_structure": "a measured one from the Crystallography Open Database"}, "values": {"band_gap_eV": 1.89, "gap_type": "indirect", "valence_top_at": "zone-boundary point k = (0, 0.5, 0)", "conduction_bottom_at": "Γ", "least_direct_gap_eV": 1.99, "least_direct_gap_at": "Γ", "sizes_of_the_largest_moments_within_atomic_spheres_μB": {"Ti": 0.65}}, "measured": ["The measured band gap is about 0.2 eV, at an unstated temperature, by optical spectroscopy, taken here to be of the form with space group Pnma (quoted by Fritsch et al., Physical Review B, 2001).", "A measured gap includes the effects of vibrations and of spin–orbit coupling, which usually narrow it, and an optical one is lower again by the exciton's binding. Where the gap is indirect, a value that isn't said to be direct or indirect may be the lowest direct gap.", "Measured: band gap 0.2 eV (300 K, optical conductivity).", "Measured: band gap 0.2 eV (orthorhombic perovskite, Pbnm).", "Measured: ordered moment 0.46 μB (orthorhombically distorted perovskite, for Ti, neutron scattering)."], "ground_state": {"method": "r²SCAN+U", "program": "dft", "energy_above_hull_meV_per_atom": 0, "band_gap_eV": 1.05, "magnetic_order": "antiferromagnetic"}, "notes_on_the_results": {"notes": ["The remaining notes are on the crystal's structure and ground state.", "The lowest calculated mixture of competing phases rests on the fitted energy of Ti, with which that metal's compounds are usually off by 0.1 eV for each of its atoms, and seldom by over 0.3. Alloys and other metal-rich compounds of Ti are left out in r²SCAN+U, and one of them might lower the mixture."]}, "run_times": {"this_property": ["HSE06 single point with band energies (20 atoms, 36 k-points, bands at 2 k-points, spin-polarised): 5.4 min on 16 vCPUs (AMD EPYC)."]}}